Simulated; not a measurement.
{"step": "SiIN(CH3)2* → N(CH3)2* + SiI*", "face": "C54-TiSi₂(131)", "about": "Part of a network of reactions for the thermal atomic layer deposition of TiSi2 on itself. The slab was cut from the crystal at rev-vdW-DF2's lattice (a = 4.805, b = 8.267, c = 8.541 Å), and is 7.5 Å thick, with its lowest 50% of atoms held and Si and Ti outermost. In rev-vdW-DF2 its surface energy is 10% above that of the lowest face that was tried, (111), at chemical potentials midway between those of the film's equilibria with its two neighbouring solids. In rev-vdW-DF2's tests of this slab with Cl, CO and an adatom, a finer k-mesh than the energies' moved an energy of adsorption by up to 0.01 eV (0.8%), a wider cell (where the site was the same) by 0.008 eV (0.5%), and more held layers by 0.01 eV (0.7%), where the percentages are of those energies' mean size. By rev-vdW-DF2's static energies this ending would take up more Si even at the film's Si-poor limit, so a lone fragment here binds to a face that would probably be partly covered. The film is taken to be this form of the crystal, though it may grow in another, or be amorphous.", "method": "Plane-wave PAW DFT in our DFT code. rev-vdW-DF2 made the structures and vibrations, from starts that learned potentials proposed, and r²SCAN+rVV10, optB88-vdW and RPBE are single points on those structures. optB88-vdW is close kin to rev-vdW-DF2, so their agreement shows little, and RPBE has no dispersion, so it binds large fragments too weakly. A star marks what is adsorbed. Each fragment is alone in its cell on a clean face, where a film that grows is crowded and rough. Energies are electronic, with no zero-point energy unless they say so. The slab is Ti24Si48, with its lowest 36 atoms held, in a cell of 1.11 nm² by 25 Å, with a dipole correction. Its k-mesh is 2×2 shifted for structures and 3×3 shifted for energies, which are extrapolated from a Gaussian smearing of 0.2 eV. Each energy had a search for lower electronic states. rev-vdW-DF2's also tested for a magnet, and the other methods have spin only where it found one. Wavenumbers are with the slab held still, so by the reduced mass the stretch of a bond to one of its atoms is too low, by up to about half where that atom is much the lighter. Reactants and products are each at their lowest found, and apart, from runs that aren't among those timed here. Atoms count as bonded within 1.22 times the sum of their covalent radii plus 0.1 Å, and hollows of different stacking aren't told apart.", "search": "The learned potential PET-MAD began 18 scans and 40 guesses with the bonds half made, and refined the lowest, which it also tried at 24 other places. Another learned potential climbed from 32 copies of the lowest tops. A second search began from a low pose of SiIN(CH3)2* that DFT had relaxed, and DFT also tried pulling that apart. DFT tried 3 of the lowest paths, and a lower one may exist. Moves between sites and conformers are taken to be faster than the step. One calculator jumped between all these structures, which is the likely cause of any warning on its trajectory's energy.", "known_errors": ["Against 15 barriers of small molecules on Ru, Rh, Ir and NiAl, derived from measurements (three are those of functionals that match molecular beams, one of them RPBE), the mean absolute error was 0.41 eV (46% of the mean size) in rev-vdW-DF2, 0.50 (55%) in r²SCAN+rVV10, 0.35 (39%) in optB88-vdW and 0.16 (18%) in RPBE. On average rev-vdW-DF2 put the 7 from the gas 0.56 eV (77%) too low, the 5 splittings on the surface 0.29 eV (31%) too low and the 3 recombinations 0.28 eV (22%) too high. In rev-vdW-DF2, 29 differences between them of over 0.2 eV (0.87 on average) were 58% off, and 86% had the right sign. So rev-vdW-DF2 missed our pass mark (0.2 eV and 25%, with differences under 50% off and 85% right in sign). RPBE met it. Trends between faces are barely tested. No measured case had a halogen, a precursor or a large ligand, or was on Mo or a silicide.", "A random 162 steps were searched again on PET-MAD alone, about three times as hard and from another seed. In rev-vdW-DF2 its top was over 0.1 eV lower (about 14% of a typical barrier) in 24, and that much higher in 11. Only 10 of the lower ones were converged saddles that lead to the products, and those were at most 0.5 eV lower.", "As a test of the program alone, VASP made r²SCAN+rVV10 single points on the same structures for 1099 steps of smaller fragments without spin. Its barriers differed from our DFT code's by a mean 0.004 eV (0.6% of their mean size), and by at most 0.03."], "outcome": "The top is a saddle that was converged on DFT's forces, with a negative curvature along its mode. DFT relaxations from its two sides gave the structures before and after it. Those could stop at 0.05 eV/Å, so either may be a shelf and no true minimum.", "reaction_energy_eV": {"rev-vdW-DF2": 0.21, "r²SCAN+rVV10": 0.35, "optB88-vdW": 0.19, "RPBE": 0.06, "range": "0.29 eV, 143% of their mean size (0.16 eV without RPBE)", "signs": "agree"}, "in_rev-vdW-DF2": {"apart": {"SiIN(CH3)2*": "N to 1 Ti; Si to 3 Si and 2 Ti; I to 1 Ti", "N(CH3)2*": "N to 1 Ti", "SiI*": "Si to 3 Si and 2 Ti; I to 1 Ti"}, "along_the_path": {"before": {"eV_against_the_top_on_the_structures_mesh": -0.96, "parting_N5–Si10_Å": 1.85, "bonded": "N to 1 Ti; Si to 1 Si and 2 Ti"}, "top": {"eV_against_the_top_on_the_structures_mesh": 0.0, "parting_N5–Si10_Å": 3.63, "bonded": "N to 1 Ti; Si to 2 Si and 1 Ti"}, "after": {"eV_against_the_top_on_the_structures_mesh": -0.5, "parting_N5–Si10_Å": 4.59, "bonded": "N to 1 Ti; C to 1 Ti; Si to 2 Si and 1 Ti"}}, "at_the_top": {"bonds_to_the_slab_Å": {"N5–Ti(s)": [1.92], "Si10–Ti(s)": [2.31], "Si10–Si(s)": [2.66, 2.92]}, "own_bonds_Å": {"C1–N5": 1.45, "N5–C6": 1.46, "Si10–I11": 2.45}, "bader_charge_e": -0.64, "bader_charges_e": {"C1": 0.35, "N5": -1.1, "C6": 0.3, "Si10": 0.26, "I11": -0.46}, "work_function_eV": {"clean": 4.38, "with_it": 4.12}, "d_band_centre_of_the_bonded_atoms_when_clean_eV": 1.09, "largest_move_of_a_slab_atom_Å": 0.23, "wavenumbers_cm-1": "42i 17 49 52 69 81 94 127 134 165 263 273 312 459 497 910 1032 1044 1096 1132 1223 1379 1395 1400 1416 1423 1445 2857 2865 2900 2908 2937 2994", "structure_Å": "C1 0.00 0.00 2.89; H2 0.50 -0.62 3.66; H3 0.77 0.51 2.29; H4 -0.60 0.77 3.41; N5 -0.84 -0.82 2.04; C6 -1.86 -1.52 2.82; H7 -2.48 -2.16 2.16; H8 -2.54 -0.81 3.33; H9 -1.40 -2.18 3.58; Si10 0.45 -4.17 1.56; I11 1.53 -4.34 3.75; Ti(s) -1.09 -1.12 0.16; Ti(s) -0.16 -4.13 -0.66; Si(s) 0.47 -6.66 0.03; Si(s) 1.51 -2.32 -0.04"}}, "notes_on_the_results": {"doubts": ["SiIN(CH3)2* is 0.84 eV higher in rev-vdW-DF2 in the lowest pose found with no bond past the usual limit."]}, "run_times": ["a search for a fragment's poses with the learned potential PET-MAD (83 atoms): 467 s on 16 vCPUs (Intel Xeon).", "a search for a step's saddles with the learned potential PET-MAD, 2 runs (83 atoms): 877 to 1,848 s each on 16 vCPUs (AMD EPYC, Intel Xeon).", "rev-vdW-DF2 search for a saddle and its ends in our DFT code, with the learned potential PET-MAD choosing the steps, 4 runs (83 atoms): 568 to 1,681 s each on 16 vCPUs (AMD EPYC, Intel Xeon).", "rev-vdW-DF2 relaxation of a slab in our DFT code (72 atoms): 31 s on 16 vCPUs (AMD EPYC).", "rev-vdW-DF2 single point on a slab in our DFT code, with a search for lower electronic states, 3 runs (72 to 83 atoms): 14 to 401 s each on 16 vCPUs (AMD EPYC, Intel Xeon).", "r²SCAN+rVV10 single point on a slab in our DFT code, with a search for lower electronic states, 2 runs (72 to 83 atoms): 104 to 139 s each on 16 vCPUs (AMD EPYC, Intel Xeon).", "optB88-vdW single point on a slab in our DFT code, with a search for lower electronic states, 2 runs (72 to 83 atoms): 31 to 37 s each on 16 vCPUs (AMD EPYC).", "RPBE single point on a slab in our DFT code, with a search for lower electronic states, 2 runs (72 to 83 atoms): 33 to 40 s each on 16 vCPUs (AMD EPYC, Intel Xeon).", "searches for saddles and their ends with a learned potential, and not DFT (83 atoms): 35 s on one shared H100.", "rev-vdW-DF2 force constants of an adsorbate by finite differences in our DFT code, 2 runs (83 atoms): 498 to 1,107 s each on 16 vCPUs (AMD EPYC, Intel Xeon)."]}